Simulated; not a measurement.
{"series": "Core levels of the products of the adsorption of compounds of W on Ir(111), with a quarter layer of O in fcc hollows (2×2)", "what_changes": "the ligands", "about": "These values are gathered from the members' own records, and the series may have further members that aren't given here. A pair of members is compared in the methods that have both. The methods disagree on it if two put it in opposite orders, each by more than any stated margin, and it's otherwise too close to tell if one is within that margin. Signs are counted likewise. A percentage is null where the mean size is within the margin. Agreement between methods doesn't show that they're right.", "quantities": [{"quantity": "W 4f7/2 binding energy from the Fermi level, in eV", "methods_and_checks": ["Plane-wave PAW DFT in VASP 6.6.1, as the difference of total energies with and without a core hole, corrected on a surface for the hole's periodic images. Each functional takes the same structure, which r²SCAN+rVV10 in our DFT code relaxed, mostly from a learned potential's proposal. Each element's binding energies are tied to one measured line, so the functionals' agreement on their size shows little, and it's their changes between members that test them. The runs have a frozen core, and on our test molecules r²SCAN's 2p shifts of Al, Si, P and S were on average 6 to 7% larger than all-electron PySCF's, by up to 0.6 eV, and some metals' were off by as large a share or more. A small shift whose initial- and final-state parts nearly cancel can be off by a larger one. A member with unlike atoms of an element gives the sort that its note names. Unless the quantity names an element, that atom can be of another element from one member to the next, as the one that binds comes first. Outside metals each face has its own zero, its vacuum level, so a change of binding energy between faces includes that of their potentials, and spectra wouldn't show it as it stands. Members can differ in their site and coverage, and their own records have the known errors."], "members": [{"member": "WOCl4", "note": "4f7/2 of W in Cl3OW, bonded to O and 3 Cl, and to O and Ir of the surface; its sort is unchecked against measurements", "r²SCAN": 33.57, "RPBE": 33.4, "PBEsol": 33.35}, {"member": "WCl6", "note": "4f7/2 of W in Cl5W, bonded to 5 Cl, and to O of the surface; its sort is unchecked against measurements", "r²SCAN": 33.27, "RPBE": 33.11, "PBEsol": 33.08}, {"member": "W(CO)6", "note": "4f7/2 of W in C4O4W, bonded to 4 C, and to O and 2 Ir of the surface; its sort is unchecked against measurements", "r²SCAN": 31.01, "RPBE": 31.05, "PBEsol": 31.02}], "agreement": {"margin": 0.1, "all methods": {"on_each_member's_sign": {"agree": 3, "disagree": 0}, "on_each_pair's_order": {"agree": 3, "disagree": 0}}, "RPBE against r²SCAN": {"on_each_member's_sign": {"agree": 3, "disagree": 0}, "on_each_pair's_order": {"agree": 3, "disagree": 0}, "mean_difference": -0.0967, "mean_absolute_difference_as_percent_of_the_mean_size": 0.4, "mean_absolute_difference_in_changes_between_members_as_percent_of_their_mean_size": 8.2}, "PBEsol against r²SCAN": {"on_each_member's_sign": {"agree": 3, "disagree": 0}, "on_each_pair's_order": {"agree": 3, "disagree": 0}, "mean_difference": -0.133, "mean_absolute_difference_as_percent_of_the_mean_size": 0.4, "mean_absolute_difference_in_changes_between_members_as_percent_of_their_mean_size": 9.0}}}, {"quantity": "shift of the named atom's line from the free molecule's, in eV", "methods_and_checks": ["Plane-wave PAW DFT in VASP 6.6.1, as the difference of total energies with and without a core hole, corrected on a surface for the hole's periodic images. Each functional takes the same structure, which r²SCAN+rVV10 in our DFT code relaxed, mostly from a learned potential's proposal. Each element's binding energies are tied to one measured line, so the functionals' agreement on their size shows little, and it's their changes between members that test them. The runs have a frozen core, and on our test molecules r²SCAN's 2p shifts of Al, Si, P and S were on average 6 to 7% larger than all-electron PySCF's, by up to 0.6 eV, and some metals' were off by as large a share or more. A small shift whose initial- and final-state parts nearly cancel can be off by a larger one. A member with unlike atoms of an element gives the sort that its note names. Unless the quantity names an element, that atom can be of another element from one member to the next, as the one that binds comes first. Outside metals each face has its own zero, its vacuum level, so a change of binding energy between faces includes that of their potentials, and spectra wouldn't show it as it stands. Members can differ in their site and coverage, and their own records have the known errors."], "members": [{"member": "WOCl4", "note": "4f7/2 of W in Cl3OW, bonded to O and 3 Cl, and to O and Ir of the surface; counted from free WOCl4's W bonded to O and 4 Cl; its sort is unchecked against measurements", "r²SCAN": -3.61, "RPBE": -3.54, "PBEsol": -3.33}, {"member": "WCl6", "note": "4f7/2 of W in Cl5W, bonded to 5 Cl, and to O of the surface; counted from free WCl6's W bonded to 6 Cl; its sort is unchecked against measurements", "r²SCAN": -4.19, "RPBE": -4.06, "PBEsol": -3.8}], "agreement": {"margin": 0.1, "all methods": {"on_each_member's_sign": {"agree": 2, "disagree": 0}, "on_each_pair's_order": {"agree": 1, "disagree": 0}}, "RPBE against r²SCAN": {"on_each_member's_sign": {"agree": 2, "disagree": 0}, "on_each_pair's_order": {"agree": 1, "disagree": 0}, "mean_difference": 0.1, "mean_absolute_difference_as_percent_of_the_mean_size": 2.6, "mean_absolute_difference_in_changes_between_members_as_percent_of_their_mean_size": 10.3}, "PBEsol against r²SCAN": {"on_each_member's_sign": {"agree": 2, "disagree": 0}, "on_each_pair's_order": {"agree": 1, "disagree": 0}, "mean_difference": 0.335, "mean_absolute_difference_as_percent_of_the_mean_size": 8.6, "mean_absolute_difference_in_changes_between_members_as_percent_of_their_mean_size": 19.0}}}, {"quantity": "Cl 2p3/2 binding energy from the Fermi level, in eV", "methods_and_checks": ["Plane-wave PAW DFT in VASP 6.6.1, as the difference of total energies with and without a core hole, corrected on a surface for the hole's periodic images. Each functional takes the same structure, which r²SCAN+rVV10 in our DFT code relaxed, mostly from a learned potential's proposal. Each element's binding energies are tied to one measured line, so the functionals' agreement on their size shows little, and it's their changes between members that test them. The runs have a frozen core, and on our test molecules r²SCAN's 2p shifts of Al, Si, P and S were on average 6 to 7% larger than all-electron PySCF's, by up to 0.6 eV, and some metals' were off by as large a share or more. A small shift whose initial- and final-state parts nearly cancel can be off by a larger one. A member with unlike atoms of an element gives the sort that its note names. Unless the quantity names an element, that atom can be of another element from one member to the next, as the one that binds comes first. Outside metals each face has its own zero, its vacuum level, so a change of binding energy between faces includes that of their potentials, and spectra wouldn't show it as it stands. Members can differ in their site and coverage, and their own records have the known errors."], "members": [{"member": "WOCl4", "note": "2p3/2 of Cl, bonded to Ir of the surface; its sort is unchecked against measurements", "r²SCAN": 196.82, "RPBE": 196.98, "PBEsol": 197.04}, {"member": "WCl6", "note": "2p3/2 of Cl, bonded to Ir of the surface; its sort is unchecked against measurements", "r²SCAN": 196.84, "RPBE": 196.98, "PBEsol": 197.04}], "agreement": {"margin": 0.1, "all methods": {"on_each_member's_sign": {"agree": 2, "disagree": 0}, "on_each_pair's_order": {"agree": 0, "disagree": 0, "too_close_to_tell": 1}}, "RPBE against r²SCAN": {"on_each_member's_sign": {"agree": 2, "disagree": 0}, "on_each_pair's_order": {"agree": 0, "disagree": 0, "too_close_to_tell": 1}, "mean_difference": 0.15, "mean_absolute_difference_as_percent_of_the_mean_size": 0.1, "mean_absolute_difference_in_changes_between_members_as_percent_of_their_mean_size": null}, "PBEsol against r²SCAN": {"on_each_member's_sign": {"agree": 2, "disagree": 0}, "on_each_pair's_order": {"agree": 0, "disagree": 0, "too_close_to_tell": 1}, "mean_difference": 0.21, "mean_absolute_difference_as_percent_of_the_mean_size": 0.1, "mean_absolute_difference_in_changes_between_members_as_percent_of_their_mean_size": null}}}, {"quantity": "O 1s binding energy from the Fermi level, in eV", "methods_and_checks": ["Plane-wave PAW DFT in VASP 6.6.1, as the difference of total energies with and without a core hole, corrected on a surface for the hole's periodic images. Each functional takes the same structure, which r²SCAN+rVV10 in our DFT code relaxed, mostly from a learned potential's proposal. Each element's binding energies are tied to one measured line, so the functionals' agreement on their size shows little, and it's their changes between members that test them. The runs have a frozen core, and on our test molecules r²SCAN's 2p shifts of Al, Si, P and S were on average 6 to 7% larger than all-electron PySCF's, by up to 0.6 eV, and some metals' were off by as large a share or more. A small shift whose initial- and final-state parts nearly cancel can be off by a larger one. A member with unlike atoms of an element gives the sort that its note names. Unless the quantity names an element, that atom can be of another element from one member to the next, as the one that binds comes first. Outside metals each face has its own zero, its vacuum level, so a change of binding energy between faces includes that of their potentials, and spectra wouldn't show it as it stands. Members can differ in their site and coverage, and their own records have the known errors."], "members": [{"member": "WOCl4", "note": "1s of O in Cl3OW, bonded to W; its sort is unchecked against measurements", "r²SCAN": 530.33, "RPBE": 530.34, "PBEsol": 530.46}, {"member": "W(CO)6", "note": "1s of O in C4O4W, bonded to C; the mean of 1 at 530.70 and 3 at 531.74 in r²SCAN; its sort is unchecked against measurements", "r²SCAN": 531.48, "RPBE": 531.46, "PBEsol": 531.56}], "agreement": {"margin": 0.1, "all methods": {"on_each_member's_sign": {"agree": 2, "disagree": 0}, "on_each_pair's_order": {"agree": 1, "disagree": 0}}, "RPBE against r²SCAN": {"on_each_member's_sign": {"agree": 2, "disagree": 0}, "on_each_pair's_order": {"agree": 1, "disagree": 0}, "mean_difference": -0.005, "mean_absolute_difference_as_percent_of_the_mean_size": 0.0, "mean_absolute_difference_in_changes_between_members_as_percent_of_their_mean_size": 2.6}, "PBEsol against r²SCAN": {"on_each_member's_sign": {"agree": 2, "disagree": 0}, "on_each_pair's_order": {"agree": 1, "disagree": 0}, "mean_difference": 0.105, "mean_absolute_difference_as_percent_of_the_mean_size": 0.0, "mean_absolute_difference_in_changes_between_members_as_percent_of_their_mean_size": 4.3}}}, {"quantity": "shift from the substrate's own line, of a surface atom that the species has changed, in eV", "methods_and_checks": ["Plane-wave PAW DFT in VASP 6.6.1, as the difference of total energies with and without a core hole, corrected on a surface for the hole's periodic images. Each functional takes the same structure, which r²SCAN+rVV10 in our DFT code relaxed, mostly from a learned potential's proposal. Each element's binding energies are tied to one measured line, so the functionals' agreement on their size shows little, and it's their changes between members that test them. The runs have a frozen core, and on our test molecules r²SCAN's 2p shifts of Al, Si, P and S were on average 6 to 7% larger than all-electron PySCF's, by up to 0.6 eV, and some metals' were off by as large a share or more. A small shift whose initial- and final-state parts nearly cancel can be off by a larger one. A member with unlike atoms of an element gives the sort that its note names. Unless the quantity names an element, that atom can be of another element from one member to the next, as the one that binds comes first. Outside metals each face has its own zero, its vacuum level, so a change of binding energy between faces includes that of their potentials, and spectra wouldn't show it as it stands. Members can differ in their site and coverage, and their own records have the known errors."], "members": [{"member": "WOCl4", "note": "4f7/2 of surface Ir bonded to 9 Ir, and to Cl of the species; its sort is unchecked against measurements", "r²SCAN": -0.26, "RPBE": -0.24, "PBEsol": -0.23}, {"member": "WCl6", "note": "4f7/2 of surface Ir bonded to 9 Ir, and to Cl of the species; its sort is unchecked against measurements", "r²SCAN": -0.21, "RPBE": -0.2, "PBEsol": -0.19}, {"member": "W(CO)6", "note": "4f7/2 of surface Ir bonded to 9 Ir, and to C of the species; the mean of 1 at -0.28 and 2 at 0.21 in r²SCAN; its sort is unchecked against measurements", "r²SCAN": 0.05, "RPBE": 0.03, "PBEsol": 0.01}], "agreement": {"margin": 0.1, "all methods": {"on_each_member's_sign": {"agree": 2, "disagree": 0, "too_close_to_tell": 1}, "on_each_pair's_order": {"agree": 2, "disagree": 0, "too_close_to_tell": 1}}, "RPBE against r²SCAN": {"on_each_member's_sign": {"agree": 2, "disagree": 0, "too_close_to_tell": 1}, "on_each_pair's_order": {"agree": 2, "disagree": 0, "too_close_to_tell": 1}, "mean_difference": 0.00333, "mean_absolute_difference_as_percent_of_the_mean_size": 9.6, "mean_absolute_difference_in_changes_between_members_as_percent_of_their_mean_size": 12.9}, "PBEsol against r²SCAN": {"on_each_member's_sign": {"agree": 2, "disagree": 0, "too_close_to_tell": 1}, "on_each_pair's_order": {"agree": 2, "disagree": 0, "too_close_to_tell": 1}, "mean_difference": 0.00333, "mean_absolute_difference_as_percent_of_the_mean_size": 17.3, "mean_absolute_difference_in_changes_between_members_as_percent_of_their_mean_size": 22.6}}}]}